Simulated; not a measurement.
{"material": "MgOs3B4", "space_group": "Cmcm (63)", "method": "Plane-wave PAW DFT in our DFT code, on a perfect, fully ordered crystal, which may really be disordered, or stable only at another pressure or temperature. The main method, r²SCAN, relaxed it at 0 K within its space group, and searched its primitive cell for a lower electronic or magnetic state. Its Fermi surface is in r²SCAN, PBEsol, LAK (the meta-GGA of Lebeda, Aschebrock and Kümmel), HSE06 and r²SCAN with spin–orbit coupling, all from that structure and any moments, with no further search. Spin–orbit coupling is left out unless it's named. The interpolated bands were cut into sheets at a row of energies, for a thermal mean at 295 K, and Chambers's formula was summed over the electrons' semiclassical orbits on them, without magnetic breakdown. Except in any section on phonons, the scattering isn't calculated. Every state is assumed to have either the same mean free path λ or the same relaxation time, whose size then cancels from the weak-field Hall coefficient.", "definitions": "The Hall tensor R is that of E = (R B) × J, and is negative for electrons. Its mean is a third of its trace. The Hall density is 1/|eR|, from that mean, and counts the carriers only for a single round pocket. ρλ is the resistivity times an equal path, and its mean is that of the mean conductivity. The Hall mobility is the size of the mean R over the mean resistivity, so in an anisotropic metal it mixes directions. It's left out where the anisotropy is extreme, or puts it above the mobility for every choice of axes. The ballistic conductance is per area of the named plane. x lies along a, y in the plane of a and b, and z at right angles to both.", "tests": "Our tests, as shares of a Hall tensor's largest component (or of 0.5e-10 m³/C, if that is more), for assumed scattering: in the main method, finer meshes and sheets moved about 4,000 metals' tensors at 0 K by a median 0.3%, about one in 100 by over 10%, and the worst by 56%. Our own sum over the triangles stands in for the orbits where the usual sheets failed, where ρλ differs over tenfold between directions, or where the tensors at 0 and 295 K lie very far apart. In PBEsol, VASP with BoltzTraP2 repeated 131 cells of up to 8 atoms within a median 2.5% for equal paths and 5% for equal times, though a tenth were over about 20% off, and the worst 73%. The finer settings moved the mean transverse magnetoresistance at 100 T nm by a median 0.3% of itself and up to 20%, where it's over 0.001%. HSE06's k-mesh is twice as coarse as the others', and neither it nor the phonons' meshes were tested.", "lab_check": "Our Hall coefficients missed their lab check, which was fixed beforehand for equal paths. In 15 nonmagnetic compounds at room temperature, two of them silicides and none an aluminide, the main method's differed from the measured ones by a median 59%, with one sign wrong, and 5 of 14 elements' signs were wrong too. For equal times the compounds' differed by 57%, with no sign wrong. With the phonons' own scattering they differed by 39%, with no sign wrong, in the 14 that gave a value. Most of the measurements are of films or were read off figures, and three doubtful ones were left out. Other studies of three of our worst misses, which we looked for only afterwards, differ from those used by up to tenfold and lie nearer to ours, so these figures may overstate our errors up to twofold.", "doubts": ["Some of these results are doubtful; see the notes after them."], "with_the_phonons'_scattering": "Its phonons weren't calculated, so its stability is unchecked too.", "Hall_coefficient_at_295_K_for_assumed_scattering_1e-10_m3_C": {"r²SCAN": {"equal_mean_free_paths": {"field along a": -3.0, "field along b": 2.08, "field along c": -0.377, "mean": -0.433}, "equal_relaxation_times": {"field along a": -3.23, "field along b": 1.89, "field along c": -3.22, "mean": -1.52}}, "PBEsol": {"equal_mean_free_paths": {"field along a": -3.1, "field along b": 2.04, "field along c": -0.239, "mean": -0.431}, "equal_relaxation_times": {"field along a": -3.6, "field along b": 1.89, "field along c": -3.17, "mean": -1.63}}, "LAK": {"equal_mean_free_paths": {"field along a": -2.7, "field along b": 2.07, "field along c": -0.295, "mean": -0.309}, "equal_relaxation_times": {"field along a": -3.18, "field along b": 1.75, "field along c": -3.56, "mean": -1.67}}, "HSE06": {"equal_mean_free_paths": {"field along a": -2.37, "field along b": 2.0, "field along c": -0.253, "mean": -0.209}, "equal_relaxation_times": {"field along a": -2.25, "field along b": 1.75, "field along c": -2.88, "mean": -1.13}}, "r²SCAN with spin–orbit coupling": {"equal_mean_free_paths": {"field along a": -2.31, "field along b": 2.05, "field along c": -1.33, "mean": -0.531}, "equal_relaxation_times": {"field along a": -5.32, "field along b": 1.83, "field along c": -4.22, "mean": -2.57}}}, "its_mean_for_equal_paths": {"sign": "All 5 methods with a value have it negative, though they share that assumption.", "range_across_methods_1e-10_m3_C": 0.322, "as_percent_of_their_mean_size": 84.0}, "from_that_mean": {"r²SCAN": {"sign": "as of electrons", "Hall_density_1e22_per_cm3": 14.4, "Hall_density_per_atom": 1.51, "Hall_mobility_for_each_nm_of_path_cm2_V_s": 0.251}, "PBEsol": {"sign": "as of electrons", "Hall_density_1e22_per_cm3": 14.5, "Hall_density_per_atom": 1.52, "Hall_mobility_for_each_nm_of_path_cm2_V_s": 0.255}, "LAK": {"sign": "as of electrons", "Hall_density_1e22_per_cm3": 20.2, "Hall_density_per_atom": 2.12, "Hall_mobility_for_each_nm_of_path_cm2_V_s": 0.177}, "r²SCAN with spin–orbit coupling": {"sign": "as of electrons", "Hall_density_1e22_per_cm3": 11.7, "Hall_density_per_atom": 1.23, "Hall_mobility_for_each_nm_of_path_cm2_V_s": 0.3}}, "by_band_in_r²SCAN_for_equal_paths": {"about": "The bands near the Fermi level, upwards in energy, but for those with next to no part. Two that a screw axis sticks together on a face of the zone count as one.", "bands": [{"percent_of_the_conductivity": 52.4, "part_of_the_mean_Hall_coefficient_1e-10_m3_C": 1.47}, {"percent_of_the_conductivity": 47.6, "part_of_the_mean_Hall_coefficient_1e-10_m3_C": -1.9}]}, "magnetoresistance": {"about": "The rise of the resistivity in a field, in % and to no finer than 0.001, for equal paths. It depends only on the field times the path. A mean is over fields and currents along x, y and z. These values have no lab check.", "transverse_mean": {"r²SCAN": {"100 T nm": 0.77, "1000 T nm": 35.0}, "PBEsol": {"100 T nm": 0.78, "1000 T nm": 34.0}, "LAK": {"100 T nm": 0.77, "1000 T nm": 36.0}, "HSE06": {"100 T nm": 0.78, "1000 T nm": 38.0}, "r²SCAN with spin–orbit coupling": {"100 T nm": 1.0, "1000 T nm": 39.0}}, "longitudinal_mean": {"r²SCAN": {"100 T nm": 0.26, "1000 T nm": 7.8}, "PBEsol": {"100 T nm": 0.28, "1000 T nm": 7.7}, "LAK": {"100 T nm": 0.26, "1000 T nm": 8.3}, "HSE06": {"100 T nm": 0.26, "1000 T nm": 8.3}, "r²SCAN with spin–orbit coupling": {"100 T nm": 0.25, "1000 T nm": 7.2}}, "in_r²SCAN_at_100_T_nm": {"field along x": {"current along x": 0.15, "current along y": 1.2, "current along z": 0.2}, "field along y": {"current along x": 0.43, "current along y": 0.53, "current along z": 0.75}, "field along z": {"current along x": 0.12, "current along y": 1.9, "current along z": 0.1}}}, "Fermi_surface": {"r²SCAN": {"rho_lambda_1e-16_ohm_m2": {"along a": 16.5, "along b": 51.2, "along c": 10.6, "mean": 17.2}, "mean_speed_1e5_m_s": 4.42, "ballistic_conductance_1e15_S_m2": {"(001)": 0.575, "(100)": 0.444, "(010)": 0.198, "(110)": 0.431, "(101)": 0.458, "(011)": 0.48, "(111)": 0.447}}, "PBEsol": {"rho_lambda_1e-16_ohm_m2": {"along a": 16.0, "along b": 47.0, "along c": 10.7, "mean": 16.9}, "mean_speed_1e5_m_s": 4.11, "ballistic_conductance_1e15_S_m2": {"(001)": 0.581, "(100)": 0.461, "(010)": 0.21, "(110)": 0.448, "(101)": 0.471, "(011)": 0.485, "(111)": 0.459}}, "LAK": {"rho_lambda_1e-16_ohm_m2": {"along a": 16.9, "along b": 56.0, "along c": 10.5, "mean": 17.5}, "mean_speed_1e5_m_s": 4.5, "ballistic_conductance_1e15_S_m2": {"(001)": 0.575, "(100)": 0.434, "(010)": 0.188, "(110)": 0.422, "(101)": 0.451, "(011)": 0.477, "(111)": 0.439}}, "HSE06": {"rho_lambda_1e-16_ohm_m2": {"along a": 16.9, "along b": 69.2, "along c": 10.6, "mean": 17.8}, "mean_speed_1e5_m_s": 5.35, "ballistic_conductance_1e15_S_m2": {"(001)": 0.565, "(100)": 0.422, "(010)": 0.168, "(110)": 0.41, "(101)": 0.446, "(011)": 0.466, "(111)": 0.434}}, "r²SCAN with spin–orbit coupling": {"rho_lambda_1e-16_ohm_m2": {"along a": 16.5, "along b": 51.8, "along c": 11.2, "mean": 17.7}, "mean_speed_1e5_m_s": 4.04, "ballistic_conductance_1e15_S_m2": {"(001)": 0.549, "(100)": 0.438, "(010)": 0.196, "(110)": 0.427, "(101)": 0.449, "(011)": 0.457, "(111)": 0.439}}}, "at_0_K": {"Hall_coefficient_1e-10_m3_C": {"r²SCAN": {"equal_mean_free_paths": {"field along a": -3.19, "field along b": 2.1, "field along c": -0.309, "mean": -0.463}, "equal_relaxation_times": {"field along a": -3.29, "field along b": 1.86, "field along c": -3.13, "mean": -1.52}}}, "largest_change_of_a_component_with_finer_meshes_and_sheets_in_r²SCAN": {"equal_mean_free_paths": {"1e-10_m3_C": 0.005, "percent_of_the_largest_component": 0.1}, "equal_relaxation_times": {"1e-10_m3_C": 0.009, "percent_of_the_largest_component": 0.3}}}, "copper_calculated_likewise": {"Hall_coefficient_at_295_K_1e-10_m3_C": {"with_the_phonons'_scattering": {"r²SCAN": -0.399, "PBEsol": -0.389, "RPBE": -0.477}, "equal_mean_free_paths": {"r²SCAN": -0.357, "PBEsol": -0.358, "LAK": -0.35, "HSE06": -0.375}, "equal_relaxation_times": {"r²SCAN": -0.452, "PBEsol": -0.453, "LAK": -0.444, "HSE06": -0.472}}, "transverse_magnetoresistance_at_100_T_nm_percent": {"r²SCAN": 0.027, "PBEsol": 0.027, "LAK": 0.027, "HSE06": 0.028}}, "structure_in_r²SCAN": {"conventional_cell": {"lengths_A": [2.9104, 11.8537, 9.7385], "angles_deg": [90.0, 90.0, 90.0]}, "primitive_vectors_A": [[1.4552, -5.9269, 0.0], [1.4552, 5.9269, 0.0], [0.0, 0.0, 9.7385]], "fractional_sites": [["Mg", 0.0, 0.0, 0.0], ["Mg", 0.0, 0.0, 0.5], ["Os", 0.5155, 0.4845, 0.25], ["Os", 0.4845, 0.5155, 0.75], ["Os", 0.7001, 0.2999, 0.6073], ["Os", 0.2999, 0.7001, 0.1073], ["Os", 0.7001, 0.2999, 0.8927], ["Os", 0.2999, 0.7001, 0.3927], ["B", 0.8764, 0.1236, 0.25], ["B", 0.1236, 0.8764, 0.75], ["B", 0.1533, 0.8467, 0.25], ["B", 0.8467, 0.1533, 0.75], ["B", 0.6586, 0.3414, 0.11], ["B", 0.3414, 0.6586, 0.61], ["B", 0.6586, 0.3414, 0.39], ["B", 0.3414, 0.6586, 0.89]]}, "notes_on_the_results": {"doubts": ["In HSE06 the program warned of a possible lower state, with a gap or unpaired spins, though true metals can get that warning too. None was searched for.", "In r²SCAN its bands' parts of the mean Hall coefficient for equal paths nearly cancel, so unequal scattering could change even its sign.", "In r²SCAN its ρλ differs 4.8-fold between directions, so a polycrystal's Hall coefficient can lie far from this mean."]}, "run_times": ["r²SCAN relaxation of the crystal, with a search for lower electronic states, in our DFT code (16 atoms): 570 s on 32 vCPUs (AMD EPYC 9755).", "r²SCAN Fermi sheets at 295 K, with their orbits in a magnetic field, in our DFT code (16 atoms): 440 s on 16 vCPUs (Intel Xeon).", "r²SCAN Fermi sheets at 0 K, with their orbits in a magnetic field, in our DFT code, 2 runs (16 atoms): 115 to 309 s each on 16 vCPUs (Intel Xeon).", "PBEsol Fermi sheets at 295 K, with their orbits in a magnetic field, in our DFT code (16 atoms): 149 s on 16 vCPUs (AMD EPYC).", "LAK Fermi sheets at 295 K, with their orbits in a magnetic field, in our DFT code (16 atoms): 182 s on 16 vCPUs (Intel Xeon).", "HSE06 Fermi sheets at 295 K, with their orbits in a magnetic field, in our DFT code (16 atoms): 437 s on 16 vCPUs (AMD EPYC).", "r²SCAN with spin–orbit coupling Fermi sheets at 295 K, with their orbits in a magnetic field, in our DFT code (16 atoms): 341 s on 16 vCPUs (AMD EPYC)."]}